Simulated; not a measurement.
{"formula": "Sc3Ir2Sn3", "space_group": "P-62m", "property": "Mössbauer parameters", "of": {"nucleus": "193Ir"}, "method": {"name": "r²SCAN", "program": "dft", "known_error": "These runs use's own PAW data, which differ from the ground state's."}, "notes": ["Spin–orbit coupling is left out, which can move the gradients at and beside Ir and Sn. In our tests it moved some heavy elements' by next to nothing, and Bi's in Bi₂Se₃ by over half."], "structure": {"cell": {"a": 7.489, "c": 3.259}, "sites": [["Sc", "3f", 0.4069, 0, 0], ["Ir", "2d", "1/3", "2/3", 0.5], ["Sn", "3g", 0.75, 0, 0.5]], "relaxed_in": "r²SCAN", "starting_structure": "a calculated one from the Alexandria database"}, "values": {"sites": {"Ir": {"isomer_shift_mm_per_s": 0.79, "quadrupole_splitting_mm_per_s": 2.6, "Vzz_1e21_V_per_m2": 16.9, "asymmetry": 0, "Vzz_axis": "along c"}}}, "ground_state": {"method": "r²SCAN", "program": "dft", "energy_above_hull_meV_per_atom": 17, "magnetic_order": "none"}, "notes_on_the_results": {"notes": ["The parameters are for atoms at rest. Velocities are for the γ ray of 73 keV. The splitting has the sign of eQVzz, for the ground level's tabulated quadrupole moment Q of +751 mb (Stone, IAEA, INDC(NDS)-0833, 2021).", "By Löwdin's projections in the DFT code, Ir's d orbitals hold 8.17 electrons, and dxy + dx²−y² − (dxz + dyz)/2 − dz² is +0.09, with z along the axis of Vzz. These counts move charge from anions to cations, so they compare only between sites with like neighbours, and to about 0.03 electron. A positive imbalance makes Vzz more positive, but uneven p orbitals, which aren't counted, often outweigh it.", "The isomer shift is against Ir metal, from the density at the nucleus by a straight line that is fitted to the measured shifts of 7 sites. So few sites make the known error itself unsure, and five of them are complex ions, which we calculated in salts of our own choice."]}, "run_times": {"this_property": ["r²SCAN single point with electric field gradients (8 atoms, 3,025 k-points): 1.8 min on 4 vCPUs (Intel Xeon).", "r²SCAN single point with electric field gradients on a coarser k-mesh as a check (8 atoms, 1,620 k-points): 1.7 min on 4 vCPUs (Intel Xeon).", "r²SCAN single point (8 atoms, 735 k-points): 22 s on 4 vCPUs (AMD EPYC).", "Together these used 15 vCPU-minutes."]}}